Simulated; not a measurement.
{"formula": "CdS0.5Te0.5", "space_group": "P6_3mc", "property": "random alloy", "of": {"alloy": "CdS1-xTex", "x": 0.5}, "method": {"name": "r²SCAN+rVV10 on a special quasirandom cell of 80 atoms, at 0 K and without the entropy of mixing; the gap is HSE06's without spin–orbit coupling, self-consistent on one k-point, plus what a dense mesh adds in the end members, and with degenerate band edges averaged", "program": "The DFT code, and icet 4.0 for the arrangement", "known_error": "In our tests on 14 alloys of tetrahedral semiconductors, the gap (with spin–orbit coupling, where that was calculated) was on average 0.2 eV narrower than the measured one (mostly at low temperature); outside the nitrides the bowing was on average 0.1 eV off, and usually too small; and six alloys' interaction parameters lay on average 0.03 eV from those fitted to phase diagrams, usually above."}, "notes": ["The distances are means over each shared site's 4 nearest atoms.", "The formation energy is relative to hcp Cd, orthorhombic S₈ and trigonal Te."], "values": {"band_gap_eV": 1.51, "band_gap_with_spin_orbit_eV": 1.31, "gap_type": "direct", "valence_top_at": "Γ", "conduction_bottom_at": "Γ", "bowing_at_this_x_eV": 1.64, "bowing_with_spin_orbit_eV": 1.89, "end_members_gaps_in_this_structure_eV": {"CdS": 2.23, "CdTe": 1.61}, "mixing_energy_meV_per_atom": 29.9, "interaction_parameter_eV_per_shared_site": 0.239, "formation_energy_eV_per_atom": -0.62, "density_g_per_cm3": 5.42, "volume_Å3_per_atom": 29.46, "volume_above_vegards_law_percent": -0.5, "mean_nearest_neighbour_distances_Å": {"Cd–S": 2.57, "Cd–Te": 2.8}}, "structure": {"cell": {"a": 4.363, "c": 7.146}, "sites": [["Cd", "2b", "1/3", "2/3", 0], [{"S": 0.5, "Te": 0.5}, "2b", "1/3", "2/3", 0.3749]], "relaxed_in": "r²SCAN+rVV10", "starting_structure": "one between the relaxed CdS and CdTe, both begun in the structure of CdS, which is a measured one from the Crystallography Open Database"}, "ground_state": {"method": "r²SCAN+rVV10", "program": "dft", "energy_above_hull_meV_per_atom": 30}, "notes_on_the_results": {"notes": ["The gap with spin–orbit coupling is HSE06's, less the 0.20 eV that the coupling takes from r²SCAN+rVV10's gap in this cell.", "The structure is the supercell's average, in CdS's symmetry, and the atoms lie up to 0.38 Å from its sites. A learned potential took the relaxation's first steps, and DFT finished it.", "Another structure of this formula, one from Alexandria in space group I-42d, lies 12 meV per atom below the crystal. That structure has a formation energy of −0.632 eV per atom and 29.4 Å³ per atom, and is listed with 8 atoms in its primitive cell. On its own mesh of k-points, that structure's gap is 1.2 eV in r²SCAN+rVV10."]}, "run_times": {"this_property": ["r²SCAN+rVV10 single point, 6 runs (4 atoms): from 6 s (486 k-points) to 28 s (160 k-points) on 4 vCPUs, summing to 85 s.", "r²SCAN+rVV10 relaxation, 2 runs (4 atoms): 16 s (144 k-points, 4 steps) and 30 s (75 k-points, 7 steps) on 4 vCPUs.", "r²SCAN+rVV10 relaxation (80 atoms, 2×2×2 k-mesh, 5 steps): 13 min on 16 vCPUs (AMD EPYC).", "r²SCAN+rVV10 single point with band energies, 6 runs (4 atoms): from 5 s (75 k-points, bands at 3 k-points) to 15 s (20 k-points, bands at 1 k-point) on 4 vCPUs, summing to 57 s.", "r²SCAN+rVV10 single point with band energies (80 atoms, 1 k-point, bands at 1 k-point): 67 s on 16 vCPUs (AMD EPYC).", "The learned potential PET-MAD, first guess at the structure, which DFT may not use (4 atoms): 12 s on 4 vCPUs (AMD EPYC).", "The learned potential PET-MAD, relaxations of the shaken end members, with the choice of their supercell (80 atoms): 43 s on 4 vCPUs (AMD EPYC).", "HSE06 single point with band energies, 4 runs (4 atoms, bands at 1 k-point): from 11 s to 29 s (both of those: 20 k-points) on 16 vCPUs (AMD EPYC), summing to 68 s.", "icet and the learned potential PET-MAD, search for a special quasirandom structure, and its relaxation to start DFT from (80 atoms): 51 s on 4 vCPUs (AMD EPYC).", "r²SCAN+rVV10+SOC single point with band energies, 2 runs (4 atoms, 20 k-points, bands at 1 k-point): 28 to 46 s each on 4 vCPUs (Intel Xeon).", "r²SCAN+rVV10+SOC single point with band energies (80 atoms, 1 k-point, bands at 1 k-point): 34 min on 16 vCPUs (AMD EPYC).", "HSE06 single point with unfolded bands (80 atoms, 1 k-point, bands at 1 k-point): 12 min on 32 vCPUs (AMD EPYC).", "Together these used 20 vCPU-hours.", "Its runs, timed or not, include those on its pure end members."]}}